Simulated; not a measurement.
{"formula": "LaYCu2O2S2", "space_group": "P4mm", "property": "spin–orbit splittings at the band edges", "method": {"name": "r²SCAN with spin–orbit coupling", "program": "dft", "known_error": "In our tests on 11 semiconductors with no atom heavier than tellurium, r²SCAN's split-off energies were typically 5% under the measured ones (in Carrier and Wei, arXiv:cond-mat/0403409), while its gaps are usually too narrow, and its spin splittings have had only one test against measurement (Sakano et al., arXiv:1205.3005)."}, "notes": ["The bands, and so the gap, were made self-consistent with spin–orbit coupling, with no atom moved.", "The remaining notes are on the crystal's structure and ground state.", "r²SCAN binds monovalent Cu in oxides too weakly against divalent Cu and the metal, by about 0.1 eV for each Cu atom in our test against measurement. So it makes Cu₂O unstable against CuO and Cu, though the real one is stable.", "r²SCAN puts Cu's and Ag's filled d levels too high, so such a compound's gap is typically 0.6 to 1.1 eV too narrow, and can close."], "structure": {"cell": {"a": 3.898, "c": 8.435}, "sites": [["La", "1a", 0, 0, 0], ["Y", "1b", 0.5, 0.5, 0.285], ["Cu", "2c", 0.5, 0, 0.6387], ["O", "2c", 0.5, 0, 0.1568], ["S", "1a", 0, 0, 0.4778], ["S", "1b", 0.5, 0.5, 0.8089]], "relaxed_in": "r²SCAN", "starting_structure": "a calculated one from the Open Quantum Materials Database"}, "values": {"r²SCAN_gap_without_the_coupling_eV": 1.93, "r²SCAN_gap_with_the_coupling_eV": 1.92, "valence_top_at": "Γ", "conduction_bottom_at": "Γ", "valence_spin_splitting_meV": 0, "valence_spin_splitting_coefficient_α_eV_Å": "under 0.05", "conduction_spin_splitting_meV": 0, "conduction_spin_splitting_coefficient_α_eV_Å": "under 0.05"}, "ground_state": {"method": "r²SCAN", "program": "dft", "energy_above_hull_meV_per_atom": 29, "magnetic_order": "none"}, "notes_on_the_results": {"notes": ["Without the coupling, neither edge is a threefold level that lies clear of the other bands, so no split-off energy is given.", "Spins at the valence edge: the band's two branches lie within 1 meV of each other. Near Γ they have no splitting that is linear in k, or one with a coefficient under 0.05 eV Å. The fit gives about 0.043, which is too small to be resolved here.", "Spins at the conduction edge: the band's two branches lie within 1 meV of each other. Near Γ they have no splitting that is linear in k, or one with a coefficient under 0.05 eV Å. The fit gives about 0.041, which is too small to be resolved here."]}, "run_times": {"this_property": ["r²SCAN+SOC single point with band energies (8 atoms, 64 k-points, with a search for the band edges over many further k-points): 19 s on 16 vCPUs (AMD EPYC)."]}}